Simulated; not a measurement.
{"formula": "ErAl2Ge2", "space_group": "P-3m1", "property": "plasma frequency and Fermi velocity", "method": {"name": "r²SCAN", "program": "Our DFT code and BoltzTraP2 26.3.1", "known_error": "In our tests on 28 metals, its plasma frequencies missed the measured ones by 13% in the median and were mostly too high, most of all in the magnets Fe and FeSn, at 1.7 and 2.6 times the measured."}, "notes": ["BoltzTraP2 interpolated the bands from 656 irreducible k-points. The sums over the Fermi surface are at 300 K, without spin–orbit coupling. The plasma frequency is Drude's, unscreened. All electrons are taken to have one mean free path λ, which isn't calculated. Correlations that make electrons heavier are left out.", "The remaining notes are on the crystal's structure and ground state.", "Er is calculated as trivalent, with its 4f electrons held in the core, so their moment and levels are left out. Its PAW file is pslibrary's, regenerated with an added f projector that was set by agreement with VASP."], "values": {"plasma_frequency_eV": 5.01, "rms_fermi_velocity_1e5_m_per_s": 8.64, "resistivity_times_mean_free_path_1e-16_ohm_m2": 17.8, "lowest_plasma_frequency_eV": 1.84, "highest_plasma_frequency_eV": 6.0, "resistivity_times_mean_free_path_along_best_axis_1e-16_ohm_m2": 12.7, "resistivity_times_mean_free_path_along_worst_axis_1e-16_ohm_m2": 94.2}, "structure": {"cell": {"a": 4.23, "c": 6.557}, "sites": [["Er", "1a", 0, 0, 0], ["Al", "2d", "1/3", "2/3", 0.3549], ["Ge", "2d", "1/3", "2/3", 0.7437]], "relaxed_in": "r²SCAN", "starting_structure": "a calculated one from the Materials Project"}, "ground_state": {"method": "r²SCAN", "program": "our DFT code", "energy_above_hull_meV_per_atom": 0, "magnetic_order_without_4f_moments": "none"}, "notes_on_the_results": {"notes": ["The plasma frequency is 6.00 eV in the ab plane and 1.84 along c, with a root mean square of 5.01.", "The resistivity times λ is 12.7 × 10⁻¹⁶ Ω m² in the ab plane and 94.2 along c, with a harmonic mean of 17.8."]}, "run_times": {"this_property": ["Our DFT code, r²SCAN single point with band energies, 4 runs (5 atoms, 450 k-points): from 9 s (bands at 94 k-points) to 16 s (bands at 320 k-points) on 4 vCPUs (AMD EPYC), summing to 51 s.", "Our DFT code, r²SCAN single point with band energies (5 atoms, 450 k-points, bands at 656 k-points): 7 s on 16 vCPUs (AMD EPYC).", "BoltzTraP2, band interpolation and Boltzmann transport, 3 runs (5 atoms, 3 bands): from 9 s (656 irreducible k-points) to 11 s (94 irreducible k-points) on 4 vCPUs (AMD EPYC), summing to 30 s.", "Together these used 7.3 vCPU-minutes."]}}